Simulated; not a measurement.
{"formula": "Na2CuMnBr6", "space_group": "P1", "property": "relaxed structure and formation energy", "method": {"name": "r²SCAN+U+rVV10 (U = 1.7 eV on Mn)", "program": "dft", "known_error": "On oxides and halides with a U in our tests, it missed measured formation enthalpies by 0.03 eV per atom and volumes by 2% on average. Its competing phases and elements may have used any of our builds. Put on one zero, their energies agreed within 0.13 meV per atom in nine of ten, but about one magnetic run in fifty ended in another state."}, "notes": ["A learned potential took the relaxation's first steps, and DFT finished it. No distortion of lower symmetry was looked for, except any that an order of spins or orbitals brings, so the crystal may be unstable against one.", "The hull is built from a list of measured and predicted phases of these elements, in the same method. Most of those were relaxed by a learned potential and then loosely by DFT, which in a few left the potential's cell as it was.", "The energies of the metals with a U, and of O₂, F₂ and Cl₂, each have a shift that is fitted to measured formation enthalpies.", "A label such as Na1 counts that element's sites, in the structure's order.", "The formation energy is relative to bcc Na, fcc Cu, Mn's fitted energy and solid Br₂.", "Our list of phases has no other structure of this formula, so none was compared.", "r²SCAN binds monovalent Cu in halides too weakly against divalent Cu and the metal, by 0.3 to 0.5 eV for each Cu atom in our tests against measurement. So it makes the real CuCl, CuBr and CuI unstable, and halides with less Cu too stable.", "r²SCAN+U+rVV10 can choose the wrong magnetic order, or give one to a crystal that really has none."], "caution": "Some of these results are doubtful; see the notes after them.", "structure": {"cell": {"a": 6.696, "b": 7.428, "c": 11.911, "alpha": 98.73, "beta": 90.25, "gamma": 109.34}, "sites": [["Na", "1a", 0, 0, 0], ["Na", "1a", 0.0303, 0.5503, 0.1675], ["Na", "1a", 0.3109, 0.5963, 0.7672], ["Na", "1a", 0.5803, 0.1651, 0.5143], ["Cu", "1a", 0.0342, 0.0726, 0.3296], ["Cu", "1a", 0.5524, 0.0995, 0.8208], ["Mn", "1a", 0.047, 0.1194, 0.6625], ["Mn", "1a", 0.5172, 0.0183, 0.1656], ["Br", "1a", 0.2578, 0.7691, 0.9985], ["Br", "1a", 0.2712, 0.257, 0.199], ["Br", "1a", 0.2743, 0.8785, 0.3332], ["Br", "1a", 0.2959, 0.368, 0.5462], ["Br", "1a", 0.2983, 0.2683, 0.8679], ["Br", "1a", 0.3052, 0.9075, 0.6573], ["Br", "1a", 0.727, 0.2325, 0.0145], ["Br", "1a", 0.7451, 0.7917, 0.1632], ["Br", "1a", 0.7507, 0.8699, 0.7864], ["Br", "1a", 0.8153, 0.2854, 0.3248], ["Br", "1a", 0.8287, 0.9065, 0.4768], ["Br", "1a", 0.8376, 0.3614, 0.7212]], "relaxed_in": "r²SCAN+U+rVV10 (U = 1.7 eV on Mn)", "before_relaxation": {"source": "a calculated one from the Alexandria database", "space_group": "R3", "cell": {"a": 7.099, "c": 20.114}, "sites": [["Na", "3a", 0, 0, 0], ["Na", "3a", 0, 0, 0.4812], ["Cu", "3a", 0, 0, 0.2108], ["Mn", "3a", 0, 0, 0.7963], ["Br", "9b", 0.0245, 0.6354, 0.55], ["Br", "9b", 0.0507, 0.3545, 0.3961]]}}, "values": {"formation_energy_eV_per_atom": -1.175, "energy_above_hull_meV_per_atom": 50, "band_gap_eV": 0.71, "gap_is_direct": false, "least_direct_gap_eV": 0.76, "density_g_per_cm3": 3.88, "volume_Å3_per_atom": 27.58, "magnetic_order": "ferrimagnetic", "kind_of_order_is_decided_in_this_method": false, "net_moment_μB_per_formula_unit": 4.0, "dimensions_of_bonding": 3, "is_polar": true, "nearest_neighbours_Å": {"Cu–Br": 2.45, "Mn–Br": 2.62, "Na–Br": 2.79}, "neighbours": {"Na1, Na3 and Na4": "6 Br at 2.79 to 3.07 Å [NaBr₆ octahedron, angles 73 to 109°]", "Na2": "6 Br at 2.89 to 3.17 Å [NaBr₆ octahedron, angles 69 to 105°]", "Cu1": "6 Br (4 at 2.46 to 2.49, 1 at 2.84 and 1 at 3.20 Å) [CuBr₆ octahedron, uneven bonds, angles 83 to 98°]", "Cu2": "5 Br at 2.45 to 2.66 Å [CuBr₅ square pyramid]", "Mn1 and Mn2": "6 Br at 2.62 to 2.82 Å [MnBr₆ octahedron, angles 76 to 102°]", "Br1": "1 Mn at 2.67 Å and 3 Na (1 at 2.81, 1 at 2.90 and 1 at 2.93 Å)", "Br2, Br3, Br5, Br6, Br7, Br9, Br10 and Br12": "1 Cu at 2.45 to 2.66 Å, 1 Mn at 2.64 to 2.82 Å and 2 Na at 2.83 to 3.17 Å", "Br4": "1 Mn at 2.62 Å, 2 Na at 2.79 and 2.89 Å and 1 Cu at 3.20 Å", "Br8": "1 Mn at 2.62 Å, 1 Cu at 2.84 Å and 2 Na at 2.88 and 3.03 Å", "Br11": "1 Cu at 2.46 Å, 1 Mn at 2.63 Å and 1 Na at 2.92 Å"}, "shortest_distances_of_other_pairs_Å": {"Na–Mn": 3.42, "Na–Cu": 3.5, "Cu–Mn": 3.79}, "lowest_mixture_of_other_formulas": [{"formula": "NaBr", "space_group": "Fm-3m", "share_of_atoms": 0.4, "formation_energy_eV_per_atom": -1.8, "structure_is_from": "the Materials Project"}, {"formula": "CuBr2", "space_group": "C2/m", "share_of_atoms": 0.3, "formation_energy_eV_per_atom": -0.422, "structure_is_from": "the Materials Project"}, {"formula": "MnBr2", "space_group": "P-3m1", "share_of_atoms": 0.3, "formation_energy_eV_per_atom": -1.259, "structure_is_from": "the Materials Project"}], "energy_above_that_mixture_meV_per_atom": 50}, "notes_on_the_results": {"notes": ["The crystal's relaxation began in space group R3 with 10 atoms in the primitive cell, and didn't keep that symmetry.", "Through its 6 Br, each Na shares a face with 0 to 1 Mn, edges with 0 to 2 Na, 1 to 3 Cu and 0 to 3 Mn, and corners with 3 to 7 Na (Na–Br–Na 112 to 168°), 0 to 3 Cu and 0 to 3 Mn. Through its 6 Br, Cu1 shares edges with 5 Na and 3 Mn, and a corner with 1 Na. Through its 5 Br, Cu2 shares edges with 3 Na and 2 Mn, and corners with 4 Na and 1 Mn. Through its 6 Br, Mn1 shares a face with 1 Na, edges with 3 Na and 3 Cu, and corners with 2 Na. Through its 6 Br, Mn2 shares edges with 5 Na and 2 Cu, and corners with 3 Na and 1 Cu.", "The magnetic order is undecided, since an order that lay near or below parallel spins in rougher runs has no final run on this structure.", "Occupations of the d shells' natural orbitals, out of 1 for each spin, with U = 1.7 eV on Mn: Mn1, majority 1.00 × 4, 0.99 and minority 0.10 × 2, 0.03, 0.02 × 2; Mn2, majority 1.00 × 4, 0.99 and minority 0.10 × 2, 0.03, 0.02 × 2.", "The band gap is indirect, from Γ to the zone-boundary point k = (0.5, −0.5, 0.5). Both edges of the gap belong to the majority spin. The least direct gap within one spin lies at Γ. Here k is in the reciprocal axes of the conventional cell.", "The crystal has moments on Cu, which has no U, and in our tests on such compounds the gap in r²SCAN+U+rVV10 was typically a third of HSE06's."]}, "run_times": {"relaxation_and_ground_state": ["The learned potential PET-OMat, first guess at the structure, which DFT may not use (10 atoms): 10 s on 4 vCPUs (AMD EPYC).", "r²SCAN+U+rVV10 single point, 7 runs (10 atoms, spin-polarised): from 19 s to 27 s (both of those: 50 k-points) on 4 vCPUs (Intel Xeon), summing to 2.7 min.", "r²SCAN+U+rVV10 single point, 31 runs (spin-polarised): from 5 s (10 atoms, 98 k-points, light settings) to 11 min (40 atoms, 64 k-points, light settings) on 16 vCPUs, summing to 36 min.", "r²SCAN+U+rVV10 search for the lowest filling of the orbitals (10 atoms, 2×2×2 k-mesh, spin-polarised, light settings): 27 s on 4 vCPUs (Intel Xeon).", "r²SCAN+U+rVV10 relaxation, 7 runs (spin-polarised): from 27 s (40 atoms, 20 k-points, 2 steps) to 18 min (40 atoms, 40 k-points, 18 steps) on 16 vCPUs, summing to 26 min.", "r²SCAN+U+rVV10 single point, 3 runs (20 atoms, spin-polarised, light settings): from 32 s (49 k-points) to 46 s (54 k-points) on 16 vCPUs (Intel Xeon), summing to 2.0 min.", "r²SCAN+U+rVV10 single point with band energies, 2 runs (20 atoms, 80 k-points, spin-polarised): 26 s (bands at 14 k-points) and 3.3 min (bands at 145 k-points) on 16 vCPUs.", "Together these used 18 vCPU-hours."]}}